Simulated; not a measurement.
{"formula": "Cs3NpBr6", "space_group": "P2_1/c", "property": "electric field gradients and quadrupole couplings", "method": {"name": "r²SCAN+U (U = 1 eV on Np)", "program": "dft", "known_error": "In our tests on 74 crystals, none a known magnet or with a U, 83 quadrupole couplings lay typically 10% from the measured ones, but small ones can be far off, and in four salts with nearly degenerate d orbitals Fe's Mössbauer splittings were mostly 1.6 to 3 times too large."}, "notes": ["The gradients are for atoms at rest. Vzz is the tensor's principal value of largest size. A coupling is the size of eQVzz/h, for the isotope's tabulated quadrupole moment Q (Stone, IAEA, INDC(NDS)-0833, 2021). A site's number counts its element's sites in the structure's order.", "Spin–orbit coupling is left out, which can move the gradients at and beside Np. In our tests it moved some heavy elements' by next to nothing, and Bi's in Bi₂Se₃ by over half.", "The gradients are those of the magnetic state, whose order, uneven filling of the orbitals or slight distortion can give a site a gradient or an asymmetry that the structure's symmetry forbids. Where it makes a site's atoms differ, the largest is given. An NQR line leaves out the hyperfine field of that order, which would split it.", "The remaining notes are on the crystal's structure and ground state.", "The ground state's moments on neptunium are the spins alone, without the orbital moments that spin–orbit coupling brings. The real moments on neptunium, and their order, may be quite different, or they may vanish.", "With spin–orbit coupling a gap in r²SCAN+U is usually too narrow, so it needn't be nearer the real one than the gap without.", "r²SCAN+U can choose the wrong magnetic order, or give one to a crystal that really has none."], "caution": "Some of these results are doubtful; see the notes after them.", "structure": {"cell": {"a": 8.369, "b": 9.11, "c": 14.85, "beta": 125.93}, "sites": [["Cs", "2a", 0, 0, 0], ["Cs", "4e", 0.2778, 0.0765, 0.7469], ["Np", "2d", 0.5, 0, 0.5], ["Br", "4e", 0.1527, 0.0546, 0.2756], ["Br", "4e", 0.271, 0.6724, 0.052], ["Br", "4e", 0.4093, 0.2306, 0.0691]], "relaxed_in": "r²SCAN+U (U = 1 eV on Np)", "starting_structure": "a calculated one from the Alexandria database"}, "values": {"sites": {"Cs1": {"Vzz_1e21_V_per_m2": 2.38, "asymmetry": 0.8, "isotope": "133Cs", "quadrupole_coupling_size_MHz": 0.198, "highest_NQR_line_MHz": 0.039}, "Cs2": {"Vzz_1e21_V_per_m2": -3.25, "asymmetry": 0.97, "isotope": "133Cs", "quadrupole_coupling_size_MHz": 0.27, "highest_NQR_line_MHz": 0.052}, "Np": {"Vzz_1e21_V_per_m2": null}, "Br1": {"Vzz_1e21_V_per_m2": 6.99, "asymmetry": 0.37, "Vzz_axis": "towards a neighbouring Np", "isotope": "79Br", "quadrupole_coupling_size_MHz": 52.2, "highest_NQR_line_MHz": 26.7}, "Br2": {"Vzz_1e21_V_per_m2": 6.34, "asymmetry": 0.36, "Vzz_axis": "towards a neighbouring Np", "isotope": "79Br", "quadrupole_coupling_size_MHz": 47.3, "highest_NQR_line_MHz": 24.2}, "Br3": {"Vzz_1e21_V_per_m2": 7.69, "asymmetry": 0.43, "Vzz_axis": "towards a neighbouring Np", "isotope": "79Br", "quadrupole_coupling_size_MHz": 57.4, "highest_NQR_line_MHz": 29.6}}}, "ground_state": {"method": "r²SCAN+U", "program": "dft", "energy_above_hull_meV_per_atom": 20, "magnetic_order": "ferromagnetic", "kind_of_order_is_decided_in_this_method": false}, "notes_on_the_results": {"notes": ["In 10²¹ V/m², Vzz comes out as −7.92 (asymmetry 0.33) at Np. That isn't given as a value, since the f shell may be partly filled, and this calculation can't be relied on for which of its orbitals are filled.", "By Löwdin's projections, Br1's p orbital along the axis of Vzz holds 1.75 electrons, and the two across it 1.83 each on average; Br2's p orbital along the axis of Vzz holds 1.75 electrons, and the two across it 1.84 each on average; Br3's p orbital along the axis of Vzz holds 1.75 electrons, and the two across it 1.85 each on average. These counts move charge from anions to cations, so they compare only between sites with like neighbours, and to about 0.03 electron. In our tests an imbalance of under 0.2 electron followed the gradient poorly.", "Where the asymmetry is near 1, Vzz's sign and axis say little.", "The remaining notes are on the crystal's structure and ground state.", "The crystal lies 20 meV per atom above another structure of this formula, one built by analogy with a form of Cs₃LaBr₆, in space group P2_1/c too but with its atoms arranged differently.", "The magnetic order is undecided, since the lowest states are too close to rank with confidence. The spins lie 8.4 Å or more apart and hardly couple, so they would be paramagnetic at all but the lowest temperatures.", "The electrons with a U may settle in several states, and this is the lowest that a search found in this cell."]}, "run_times": {"this_property": ["r²SCAN+U single point with electric field gradients (20 atoms, 54 k-points, spin-polarised): 71 s on 16 vCPUs (Intel Xeon).", "r²SCAN+U single point (20 atoms, 54 k-points, spin-polarised): 39 s on 16 vCPUs (AMD EPYC).", "Together these used 29 vCPU-minutes."]}}